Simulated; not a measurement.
{"formula": "Sr3Au8Sn3", "space_group": "Pnnm", "property": "Mössbauer parameters", "of": {"nucleus": "119Sn"}, "method": {"name": "r²SCAN", "program": "dft", "known_error": "In our tests its isomer shifts missed 27 measured ones by 0.12 mm/s on average, and its splittings were typically a quarter off, and too large for tin(II)."}, "notes": ["The parameters are for atoms at rest. Velocities are for the γ ray of 23.87 keV. The splitting has the sign of eQVzz, for the excited level's tabulated quadrupole moment Q of −132 mb (Stone, IAEA, INDC(NDS)-0833, 2021). A site's number counts its element's sites in the structure's order.", "The isomer shift is against CaSnO₃ or SnO₂, from the density at the nucleus by a straight line that is fitted to the measured shifts of 27 sites. How well it ranks similar crystals hasn't been tested.", "Spin–orbit coupling is left out, which can move the gradients at and beside Au and Sn. In our tests it moved some heavy elements' by next to nothing, and Bi's in Bi₂Se₃ by over half."], "structure": {"cell": {"a": 9.699, "b": 14.358, "c": 4.69}, "sites": [["Sr", "2a", 0, 0, 0], ["Sr", "4g", 0.0054, 0.3038, 0], ["Au", "4g", 0.1961, 0.4972, 0], ["Au", "4g", 0.278, 0.1244, 0], ["Au", "4g", 0.2826, 0.8644, 0], ["Au", "4g", 0.3812, 0.3465, 0], ["Sn", "2d", 0, 0.5, 0.5], ["Sn", "4g", 0.3422, 0.6732, 0]], "relaxed_in": "r²SCAN", "starting_structure": "a measured one from the Crystallography Open Database"}, "values": {"sites": {"Sn1": {"isomer_shift_mm_per_s": 1.89, "quadrupole_splitting_mm_per_s": 1.08, "Vzz_1e21_V_per_m2": -13.1, "asymmetry": 0.04, "Vzz_axis": "at 39° to its shortest bond (to Au)"}, "Sn2": {"isomer_shift_mm_per_s": 1.85, "quadrupole_splitting_mm_per_s": -0.64, "Vzz_1e21_V_per_m2": 7.72, "asymmetry": 0.15, "Vzz_axis": "at 52° to its shortest bond (to Au)"}}, "mean_isomer_shift_mm_per_s": 1.86}, "ground_state": {"method": "r²SCAN", "program": "dft", "energy_above_hull_meV_per_atom": 0, "magnetic_order": "none"}, "notes_on_the_results": {"notes": ["At Sn2, a coarser mesh of k-points changes the quadrupole splitting by 0.03 mm/s.", "By Löwdin's projections, Sn1's valence shell holds 1.51 s and 3.09 p electrons, of which the p orbital along the axis of Vzz holds 1.11 electrons, and the two across it 0.99 each on average; Sn2's valence shell holds 1.42 s and 3.09 p electrons, of which the p orbital along the axis of Vzz holds 0.99 electrons, and the two across it 1.05 each on average. These counts move charge from anions to cations, so they compare only between sites with like neighbours, and to about 0.03 electron. In our tests an imbalance of under 0.2 electron followed the gradient poorly. In a few test crystals an s electron was worth about +3.6 mm/s of shift, and a p electron −0.4."]}, "run_times": {"this_property": ["r²SCAN single point with electric field gradients, 2 runs (28 atoms): 26 s (72 k-points) and 37 s (162 k-points) on 16 vCPUs (AMD EPYC).", "r²SCAN single point (28 atoms, 144 k-points): 70 s on 16 vCPUs (AMD EPYC).", "Together these used 35 vCPU-minutes."]}}